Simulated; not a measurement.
{"formula": "LaTaIr", "space_group": "P4/nmm", "property": "electric field gradients and quadrupole couplings", "method": {"name": "r²SCAN", "program": "dft", "known_error": "In our tests on 74 crystals, 83 quadrupole couplings of various elements lay typically 10% from the measured ones, and within 25% four times in five, though small ones can be far off."}, "notes": ["Spin–orbit coupling is left out, which can move the gradients at and beside Ta and Ir. In our tests it moved some heavy elements' by next to nothing, and Bi's in Bi₂Se₃ by over half."], "caution": "Some of these results are doubtful; see the notes after them.", "values": {"sites": null}, "structure": {"origin_choice": 2, "cell": {"a": 4.559, "c": 6.858}, "sites": [["La", "2c", 0.25, 0.25, 0.3734], ["Ta", "2a", 0.75, 0.25, 0], ["Ir", "2c", 0.25, 0.25, 0.8209]], "relaxed_in": "r²SCAN", "starting_structure": "a calculated one from the Alexandria database"}, "ground_state": {"method": "r²SCAN", "program": "dft", "energy_above_hull_meV_per_atom": 67, "magnetic_order": "none"}, "notes_on_the_results": {"notes": ["The gradients are for atoms at rest. Vzz is the tensor's principal value of largest size, in 10²¹ V/m², and η its asymmetry. C_Q is the size of eQVzz/h, for ¹⁹¹Ir, which has spin 3/2 and Q = +816 mb (Stone, IAEA, INDC(NDS)-0833, 2021). None is given as a value, since a gradient at Ir didn't settle.", "The gradient at Ir didn't settle, since its Vzz of about −1.25 changes by 0.51 on a coarser mesh of k-points.", "Vzz at other sites: La −3.89, Ta +16.3.", "At another element's site that isn't called unsure, a coarser mesh of k-points may change the gradient by up to a quarter, or by 0.04 × 10²¹ V/m² where it is small."]}, "run_times": {"this_property": ["r²SCAN single point with electric field gradients (6 atoms, 2,704 k-points, 800 eV cutoff): 77 s on 16 vCPUs (Intel Xeon).", "r²SCAN single point with electric field gradients (6 atoms, 1,372 k-points, 800 eV cutoff): 2.2 min on 4 vCPUs (Intel Xeon).", "Together these used 29 vCPU-minutes."]}}